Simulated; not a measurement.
{"material": "amorphous Si₀.₈Ti₀.₂O₂ on monolayer MoTe₂", "family": "amorphous insulators on monolayer channels", "design": {"channel": "MoTe2", "host": "Si", "guest": "Ti", "share": 0.2, "nitrogen": 0}, "what": "one periodic stack of amorphous Si₀.₈Ti₀.₂O₂ and monolayer MoTe₂, with two interfaces", "formula": "Mo12Ti10H8O104Si40Te24", "method": "A stack is periodic, with one perfect trigonal prismatic sheet of 12 formula units between the two faces of a film of the insulator. The film was melted and quenched alone by the learned potential PET-MAD, with every mass set to 25 u, and four hydrogens on each face, which extra anions balance (two H₂O in an oxide). Restraints kept it within 21 Å, the anions apart, and each hydrogen on an anion near its face. That potential, with D3's dispersion, laid the sheet on the film and set the stack's height. Then r²SCAN+rVV10 relaxed its atoms for up to about eight steps at Γ, and r²SCAN at one other k-point lined up the sheet and the film's middle by the potentials at their atoms. The insulator's edges are medians over 6 cells of the glass alone, which PET-MAD quenched and r²SCAN relaxed. They are from PBE0 with 1/ε∞ of exact exchange, in one snapshot of PET-MAD's zero-point and 300 K vibrations. The sheet is cut from the 2H crystal, as r²SCAN+rVV10 relaxes that. Its edges are the free sheet's in HSE06, each moved as spin–orbit coupling moves r²SCAN's. The code is our DFT code, but for the crystal, the spin–orbit shifts and the glass's ε∞, which are VASP's.", "check_against_measurements": {"summary": "This method failed its check, against 20 barriers for holes by photoemission on MoS₂ and WS₂ of one or more layers. A change of insulator was 1.31 eV off (root mean square), where 0.5 was allowed and predicting no change gives 1.28. The values were 1.0 eV off, and the worst, one each of TiO₂ and ZnO, 2.5 eV. Three changes of channel on silica were 0.95 eV off, against 0.57. Six conduction edges by internal photoemission were from 0.4 eV too low to 1.4 eV too high. These figures are from before hydrogen was tethered to the anions in the melt. The channel's gap, which the barrier for electrons subtracts, is unchecked, as are the density, the permittivity and the bonds.", "properties": {}}, "caveats": ["The barriers rest on the dipoles of the film's faces, which the potential and the assumed amount of hydrogen set, and the standard errors leave that out. The potential feels no long-range field, and nothing keeps a film unpolarised. So a stack's barriers are for the film's middle, between faces whose own can differ by 2 eV. An insulator that is grown on a sheet may meet it quite differently, and its screening of the sheet's gap isn't included.", "A stack has a gap if r²SCAN gives it over 0.3 eV at its one k-point. The others are averaged in, and the mean is unsound if they are the majority.", "By our own rule, a cell is partly crystallised if its cations' strongest Bragg peak is over half a perfect crystal's. Glassy ones have 0.15 to 0.4 of it, and some lie between.", "The hybrid's gaps of these glasses can miss those of real films by about 2 eV either way. Silica's is 9.9 eV against a measured 8.9 (Afanas'ev and Stesmans, 2000).", "The quick quench leaves defects in some films, such as molecules of water, or silicon with under four anions."], "against_photoemission": "This very pair wasn't compared. In the check's SiO₂ on multilayer MoTe₂, the insulator's conduction edge over the channel's valence edge is 0.28 eV below one group's measured value. This design may miss by another amount.", "this_stack": {"electron_barrier_ev": 1.027, "hole_barrier_ev": 5.358, "r2scan_gap_at_one_k_point_ev": 0.538}, "mean_of_all_stacks": {"electron_barrier_ev": 1.187, "hole_barrier_ev": 5.197, "percent_with_a_gap": 50.0}, "partly_crystallised": false, "strongest_bragg_peak_of_the_cations": 0.157, "closest_pair_across_without_hydrogen": {"atoms": "Te–O", "angstrom": 3.14}, "hydrogens_on_no_anion": 0, "oxygens_with_two_or_more_hydrogens": 2, "silicons_with_under_four_anions": 0, "quench_ps": 13.8, "structure_from_learned_potential": {"lattice_angstrom": [[12.271, 0.0, 0.0], [-6.135, 10.627, 0.0], [0.0, 0.0, 27.802]], "sites_fractional": [["Mo", 0.1754, 0.6604, 0.0551], ["Te", 0.8428, 0.3286, 0.9905], ["Te", 0.8424, 0.3266, 0.1197], ["Mo", 0.3429, 0.9941, 0.0547], ["Te", 0.0086, 0.6606, 0.9908], ["Te", 0.0104, 0.66, 0.1207], ["Mo", 0.1762, 0.1601, 0.056], ["Te", 0.8434, 0.8272, 0.9914], ["Te", 0.8419, 0.8266, 0.1205], ["Mo", 0.3421, 0.4941, 0.0551], ["Te", 0.0094, 0.1586, 0.9914], ["Te", 0.0094, 0.1611, 0.1202], ["Mo", 0.5095, 0.8281, 0.0545], ["Te", 0.1747, 0.493, 0.9903], ["Te", 0.1753, 0.4934, 0.1194], ["Mo", 0.5095, 0.3276, 0.0552], ["Te", 0.1743, 0.9921, 0.9916], ["Te", 0.1777, 0.994, 0.1203], ["Mo", 0.6757, 0.6606, 0.0555], ["Te", 0.3418, 0.3264, 0.991], ["Te", 0.3434, 0.3282, 0.1201], ["Mo", 0.8427, 0.9937, 0.0559], ["Te", 0.5093, 0.6604, 0.9905], ["Te", 0.5083, 0.6613, 0.1193], ["Mo", 0.677, 0.1609, 0.0544], ["Te", 0.3418, 0.8269, 0.9899], ["Te", 0.3434, 0.8281, 0.1189], ["Mo", 0.8429, 0.4945, 0.0558], ["Te", 0.5094, 0.161, 0.9902], ["Te", 0.5114, 0.1604, 0.1185], ["Mo", 0.0094, 0.8263, 0.0563], ["Te", 0.6765, 0.4942, 0.9909], ["Te", 0.6753, 0.4939, 0.1202], ["Mo", 0.0088, 0.3267, 0.055], ["Te", 0.6777, 0.9941, 0.9902], ["Te", 0.6752, 0.9943, 0.1195], ["O", 0.5236, 0.5253, 0.6758], ["Ti", 0.4432, 0.3571, 0.6826], ["O", 0.4631, 0.7743, 0.5306], ["O", 0.3967, 0.2345, 0.8333], ["O", 0.6931, 0.489, 0.4223], ["O", 0.4069, 0.1628, 0.2206], ["Si", 0.4032, 0.7135, 0.2461], ["O", 0.9502, 0.7573, 0.7847], ["O", 0.2287, 0.9538, 0.6886], ["O", 0.0899, 0.2684, 0.7329], ["Si", 0.6407, 0.5721, 0.4476], ["Si", 0.8762, 0.3134, 0.7926], ["Si", 0.6007, 0.8432, 0.5553], ["O", 0.1748, 0.1385, 0.8961], ["Si", 0.7983, 0.2077, 0.6841], ["Si", 0.0876, 0.6943, 0.6476], ["Ti", 0.5229, 0.6773, 0.6546], ["O", 0.3474, 0.7442, 0.3907], ["Si", 0.1628, 0.1464, 0.6394], ["O", 0.6393, 0.018, 0.7608], ["Si", 0.0719, 0.7746, 0.8151], ["O", 0.0193, 0.7308, 0.4574], ["O", 0.0083, 0.2309, 0.2828], ["O", 0.1542, 0.816, 0.6124], ["O", 0.1587, 0.1908, 0.5263], ["O", 0.1121, 0.5402, 0.3994], ["O", 0.8404, 0.2735, 0.7367], ["Ti", 0.159, 0.391, 0.7755], ["O", 0.9596, 0.2992, 0.3682], ["O", 0.3856, 0.0567, 0.7673], ["O", 0.5252, 0.8298, 0.2201], ["Ti", 0.5439, 0.149, 0.6329], ["O", 0.299, 0.5065, 0.4007], ["Ti", 0.3539, 0.9926, 0.4908], ["O", 0.5443, 0.0571, 0.2708], ["Si", 0.8129, 0.9286, 0.8135], ["O", 0.0168, 0.5646, 0.6171], ["O", 0.1212, 0.8999, 0.8485], ["Si", 0.1025, 0.2585, 0.5592], ["Si", 0.7306, 0.333, 0.3045], ["O", 0.6411, 0.991, 0.5628], ["Si", 0.3571, 0.2317, 0.2611], ["Si", 0.6327, 0.0742, 0.3204], ["O", 0.8168, 0.3107, 0.6443], ["O", 0.3906, 0.0196, 0.6176], ["O", 0.1853, 0.7996, 0.7787], ["Si", 0.2584, 0.6081, 0.4168], ["O", 0.7586, 0.186, 0.5012], ["O", 0.4985, 0.516, 0.4311], ["O", 0.195, 0.6996, 0.6839], ["O", 0.346, 0.1387, 0.5046], ["O", 0.3166, 0.963, 0.4278], ["Si", 0.796, 0.5105, 0.3819], ["Si", 0.3152, 0.7216, 0.5221], ["O", 0.3474, 0.3167, 0.3822], ["O", 0.6165, 0.852, 0.6907], ["O", 0.5575, 0.9472, 0.3517], ["Si", 0.3113, 0.2615, 0.794], ["O", 0.7504, 0.782, 0.7975], ["O", 0.6947, 0.8394, 0.5153], ["O", 0.617, 0.7825, 0.6037], ["O", 0.6534, 0.209, 0.3403], ["Si", 0.8016, 0.6973, 0.7729], ["O", 0.6431, 0.0962, 0.6772], ["O", 0.426, 0.3833, 0.2548], ["O", 0.8799, 0.0155, 0.7664], ["O", 0.7262, 0.5548, 0.7958], ["O", 0.8869, 0.6587, 0.3726], ["O", 0.1943, 0.0515, 0.6094], ["Si", 0.4087, 0.8388, 0.3461], ["Ti", 0.2979, 0.907, 0.735], ["O", 0.5177, 0.0488, 0.4977], ["Si", 0.0052, 0.8496, 0.4783], ["O", 0.7923, 0.191, 0.8253], ["O", 0.1209, 0.1871, 0.3518], ["O", 0.6223, 0.1913, 0.5755], ["O", 0.9736, 0.2456, 0.5398], ["O", 0.2071, 0.404, 0.5634], ["O", 0.9841, 0.2972, 0.9041], ["O", 0.8886, 0.8092, 0.5139], ["Si", 0.5115, 0.1703, 0.2617], ["O", 0.1986, 0.5323, 0.7434], ["O", 0.4265, 0.5949, 0.2481], ["Si", 0.9805, 0.4093, 0.4069], ["O", 0.4329, 0.9048, 0.7105], ["O", 0.8685, 0.4394, 0.3991], ["O", 0.8705, 0.1308, 0.676], ["Ti", 0.8595, 0.4456, 0.6044], ["O", 0.7811, 0.6825, 0.7143], ["O", 0.8505, 0.4288, 0.8042], ["O", 0.2429, 0.398, 0.2958], ["O", 0.035, 0.6565, 0.8503], ["O", 0.9848, 0.8873, 0.4228], ["O", 0.7848, 0.5341, 0.6309], ["Si", 0.9047, 0.2444, 0.3149], ["O", 0.2071, 0.1809, 0.266], ["Si", 0.1429, 0.2482, 0.2988], ["O", 0.24, 0.6313, 0.5671], ["O", 0.7055, 0.9537, 0.838], ["O", 0.7877, 0.4761, 0.7193], ["O", 0.2704, 0.6365, 0.4734], ["O", 0.927, 0.9694, 0.8518], ["Si", 0.2242, 0.1783, 0.3856], ["Si", 0.2069, 0.1164, 0.4943], ["Si", 0.8285, 0.5981, 0.6842], ["O", 0.6605, 0.5944, 0.5065], ["Ti", 0.4906, 0.1665, 0.8085], ["Ti", 0.0963, 0.0332, 0.8462], ["O", 0.3412, 0.9228, 0.3364], ["O", 0.6187, 0.3014, 0.7786], ["O", 0.3893, 0.3034, 0.744], ["Si", 0.2571, 0.9482, 0.3751], ["Si", 0.262, 0.5283, 0.596], ["Ti", 0.975, 0.1092, 0.7162], ["O", 0.2875, 0.8378, 0.5187], ["Si", 0.393, 0.4792, 0.2837], ["O", 0.4077, 0.5826, 0.6074], ["O", 0.4649, 0.5264, 0.335], ["O", 0.2938, 0.2744, 0.6517], ["O", 0.0753, 0.1867, 0.6101], ["O", 0.1293, 0.9625, 0.5025], ["O", 0.1821, 0.1472, 0.4404], ["O", 0.9716, 0.3593, 0.4611], ["Si", 0.6363, 0.1028, 0.5338], ["O", 0.7354, 0.4523, 0.3297], ["O", 0.5254, 0.2707, 0.6587], ["Si", 0.8984, 0.3023, 0.5112], ["O", 0.076, 0.0667, 0.685], ["O", 0.8652, 0.3435, 0.2922], ["O", 0.3909, 0.754, 0.3], ["Si", 0.4016, 0.4664, 0.3873], ["O", 0.8802, 0.403, 0.5437], ["O", 0.3941, 0.667, 0.6915], ["Si", 0.5815, 0.9507, 0.7095], ["Si", 0.9998, 0.7697, 0.4019], ["Si", 0.2446, 0.5981, 0.6914], ["Si", 0.6669, 0.0539, 0.8168], ["O", 0.2466, 0.0701, 0.363], ["O", 0.7258, 0.7248, 0.4376], ["O", 0.7765, 0.1047, 0.3122], ["O", 0.2782, 0.3707, 0.8083], ["O", 0.0196, 0.3631, 0.8088], ["O", 0.9797, 0.6938, 0.6811], ["O", 0.2356, 0.8692, 0.2374], ["O", 0.4314, 0.1982, 0.303], ["Si", 0.7437, 0.7493, 0.4966], ["O", 0.6482, 0.297, 0.2548], ["Si", 0.7412, 0.4401, 0.7743], ["O", 0.2723, 0.669, 0.2176], ["O", 0.187, 0.4977, 0.6475], ["O", 0.1223, 0.8217, 0.3686], ["O", 0.5547, 0.0733, 0.8392], ["O", 0.1748, 0.1287, 0.7934], ["Si", 0.2413, 0.9597, 0.6304], ["H", 0.2691, 0.9502, 0.2221], ["H", 0.5388, 0.9119, 0.229], ["H", 0.2593, 0.8871, 0.271], ["H", 0.2443, 0.7306, 0.2204], ["H", 0.2645, 0.1941, 0.8926], ["H", 0.9769, 0.5739, 0.8377], ["H", 0.9093, 0.2284, 0.8902], ["H", 0.027, 0.3473, 0.8763]]}, "structure_after_r2scan": {"lattice_angstrom": [[12.271, 0.0, 0.0], [-6.135, 10.627, 0.0], [0.0, 0.0, 27.802]], "sites_fractional": [["Mo", 0.2013, 0.6443, 0.0504], ["Te", 0.8698, 0.3128, 0.9859], ["Te", 0.8688, 0.3112, 0.1151], ["Mo", 0.3696, 0.9805, 0.0501], ["Te", 0.0351, 0.6453, 0.986], ["Te", 0.0362, 0.645, 0.1158], ["Mo", 0.2006, 0.1443, 0.0507], ["Te", 0.8694, 0.8119, 0.9864], ["Te", 0.8685, 0.8111, 0.1154], ["Mo", 0.369, 0.4803, 0.0502], ["Te", 0.0334, 0.1439, 0.9866], ["Te", 0.0352, 0.1455, 0.1158], ["Mo", 0.5372, 0.813, 0.0502], ["Te", 0.2019, 0.4786, 0.9854], ["Te", 0.2027, 0.4787, 0.1153], ["Mo", 0.5374, 0.3125, 0.051], ["Te", 0.2014, 0.978, 0.986], ["Te", 0.2032, 0.9793, 0.1152], ["Mo", 0.7012, 0.6444, 0.0508], ["Te", 0.3693, 0.3117, 0.9868], ["Te", 0.3686, 0.3131, 0.1147], ["Mo", 0.8681, 0.9785, 0.0512], ["Te", 0.5362, 0.6459, 0.9855], ["Te", 0.5349, 0.646, 0.1153], ["Mo", 0.7025, 0.1446, 0.05], ["Te", 0.3689, 0.8122, 0.9858], ["Te", 0.3694, 0.8136, 0.1137], ["Mo", 0.869, 0.4793, 0.0509], ["Te", 0.5363, 0.1466, 0.9854], ["Te", 0.5373, 0.145, 0.115], ["Mo", 0.0363, 0.8114, 0.051], ["Te", 0.7027, 0.4789, 0.986], ["Te", 0.7026, 0.4791, 0.116], ["Mo", 0.0364, 0.3122, 0.0507], ["Te", 0.7037, 0.9789, 0.9853], ["Te", 0.7019, 0.979, 0.1156], ["O", 0.5193, 0.5336, 0.6775], ["Ti", 0.4407, 0.3663, 0.6849], ["O", 0.4565, 0.7839, 0.5315], ["O", 0.3971, 0.2468, 0.8342], ["O", 0.683, 0.4882, 0.4286], ["O", 0.4038, 0.1758, 0.2186], ["Si", 0.392, 0.7125, 0.246], ["O", 0.94, 0.7642, 0.7809], ["O", 0.2312, 0.9679, 0.6892], ["O", 0.0924, 0.2862, 0.7366], ["Si", 0.6259, 0.5698, 0.4514], ["Si", 0.8752, 0.3236, 0.7968], ["Si", 0.5935, 0.8511, 0.5566], ["O", 0.1844, 0.1379, 0.8965], ["Si", 0.8043, 0.2166, 0.688], ["Si", 0.0844, 0.7037, 0.6479], ["Ti", 0.5192, 0.6863, 0.6566], ["O", 0.3365, 0.7468, 0.3909], ["Si", 0.1608, 0.1563, 0.6421], ["O", 0.6393, 0.0281, 0.7624], ["Si", 0.064, 0.7927, 0.8128], ["O", 0.0132, 0.7341, 0.4635], ["O", 0.9991, 0.2374, 0.2841], ["O", 0.1506, 0.8269, 0.6134], ["O", 0.1503, 0.2007, 0.5265], ["O", 0.1009, 0.543, 0.4019], ["O", 0.843, 0.2851, 0.7402], ["Ti", 0.1575, 0.4075, 0.7797], ["O", 0.9513, 0.3011, 0.3703], ["O", 0.3828, 0.0678, 0.7691], ["O", 0.5166, 0.8289, 0.2222], ["Ti", 0.5402, 0.1549, 0.6366], ["O", 0.2884, 0.5093, 0.4039], ["Ti", 0.3502, 0.0015, 0.4922], ["O", 0.5362, 0.0625, 0.2703], ["Si", 0.806, 0.9254, 0.8173], ["O", 0.0163, 0.5744, 0.6169], ["O", 0.1153, 0.9243, 0.8408], ["Si", 0.0983, 0.2675, 0.5617], ["Si", 0.7168, 0.3334, 0.3082], ["O", 0.6337, 0.9983, 0.5657], ["Si", 0.3474, 0.2348, 0.2601], ["Si", 0.6213, 0.0753, 0.3198], ["O", 0.8324, 0.3196, 0.6468], ["O", 0.3886, 0.0282, 0.6167], ["O", 0.1768, 0.809, 0.7766], ["Si", 0.2485, 0.6126, 0.4179], ["O", 0.7548, 0.1916, 0.5045], ["O", 0.4846, 0.5118, 0.434], ["O", 0.1932, 0.7097, 0.6835], ["O", 0.3301, 0.1387, 0.5058], ["O", 0.3137, 0.9714, 0.4293], ["Si", 0.7844, 0.5067, 0.3877], ["Si", 0.308, 0.7296, 0.5232], ["O", 0.3321, 0.3161, 0.3847], ["O", 0.6136, 0.8611, 0.692], ["O", 0.5443, 0.9462, 0.35], ["Si", 0.3078, 0.2729, 0.7967], ["O", 0.7354, 0.7845, 0.7935], ["O", 0.6862, 0.8461, 0.5161], ["O", 0.6106, 0.7898, 0.6046], ["O", 0.6398, 0.2068, 0.3426], ["Si", 0.7908, 0.7008, 0.7711], ["O", 0.6479, 0.1091, 0.6793], ["O", 0.4193, 0.387, 0.2584], ["O", 0.8875, 0.0231, 0.7737], ["O", 0.7177, 0.5593, 0.7951], ["O", 0.8792, 0.6545, 0.3792], ["O", 0.1924, 0.0629, 0.6109], ["Si", 0.3953, 0.8389, 0.3449], ["Ti", 0.2971, 0.92, 0.7365], ["O", 0.5142, 0.063, 0.5017], ["Si", 0.9907, 0.8489, 0.4829], ["O", 0.7916, 0.1979, 0.8276], ["O", 0.1082, 0.1859, 0.3517], ["O", 0.6251, 0.2035, 0.5802], ["O", 0.9679, 0.2562, 0.5452], ["O", 0.2039, 0.413, 0.5654], ["O", 0.009, 0.1735, 0.8529], ["O", 0.8716, 0.8029, 0.5177], ["Si", 0.5013, 0.174, 0.2605], ["O", 0.194, 0.5468, 0.7458], ["O", 0.4213, 0.5985, 0.2516], ["Si", 0.9719, 0.4092, 0.4094], ["O", 0.4339, 0.9209, 0.7097], ["O", 0.8556, 0.4345, 0.4051], ["O", 0.8724, 0.1344, 0.6838], ["Ti", 0.8602, 0.4494, 0.6064], ["O", 0.7698, 0.6813, 0.7123], ["O", 0.8447, 0.4363, 0.8072], ["O", 0.2348, 0.4007, 0.2991], ["O", 0.0286, 0.6797, 0.8504], ["O", 0.9695, 0.8824, 0.4271], ["O", 0.7803, 0.532, 0.632], ["Si", 0.8945, 0.2479, 0.3166], ["O", 0.1972, 0.1859, 0.2655], ["Si", 0.133, 0.2512, 0.299], ["O", 0.2366, 0.6404, 0.569], ["O", 0.7015, 0.959, 0.8391], ["O", 0.7895, 0.4822, 0.7208], ["O", 0.2625, 0.6443, 0.4747], ["O", 0.9042, 0.94, 0.8581], ["Si", 0.2093, 0.1772, 0.3864], ["Si", 0.1914, 0.1182, 0.4957], ["Si", 0.8246, 0.6005, 0.6847], ["O", 0.6405, 0.5957, 0.5102], ["Ti", 0.4888, 0.1755, 0.8111], ["Ti", 0.0796, 0.0515, 0.8483], ["O", 0.3289, 0.9248, 0.3372], ["O", 0.615, 0.3065, 0.7785], ["O", 0.3863, 0.3178, 0.746], ["Si", 0.2484, 0.9506, 0.377], ["Si", 0.2584, 0.5372, 0.598], ["Ti", 0.9822, 0.1212, 0.7243], ["O", 0.2803, 0.8459, 0.52], ["Si", 0.3851, 0.482, 0.2863], ["O", 0.4041, 0.5912, 0.6092], ["O", 0.4549, 0.5282, 0.3384], ["O", 0.2924, 0.2846, 0.6534], ["O", 0.0733, 0.1958, 0.6124], ["O", 0.1091, 0.9668, 0.5074], ["O", 0.1653, 0.143, 0.4412], ["O", 0.9692, 0.3595, 0.4635], ["Si", 0.6326, 0.1132, 0.5376], ["O", 0.7214, 0.4503, 0.3359], ["O", 0.5226, 0.2761, 0.6624], ["Si", 0.8944, 0.3093, 0.5136], ["O", 0.0781, 0.0795, 0.6886], ["O", 0.8536, 0.3479, 0.2964], ["O", 0.3702, 0.7516, 0.2994], ["Si", 0.3885, 0.4662, 0.3896], ["O", 0.8755, 0.4124, 0.5441], ["O", 0.3903, 0.6753, 0.6933], ["Si", 0.5816, 0.9623, 0.711], ["Si", 0.9917, 0.7681, 0.4074], ["Si", 0.2406, 0.6078, 0.6932], ["Si", 0.6655, 0.0617, 0.8188], ["O", 0.2324, 0.0689, 0.3644], ["O", 0.7126, 0.7221, 0.4406], ["O", 0.7668, 0.1082, 0.3134], ["O", 0.2762, 0.3842, 0.8114], ["O", 0.0192, 0.3793, 0.8139], ["O", 0.9747, 0.7008, 0.6809], ["O", 0.2579, 0.8774, 0.2323], ["O", 0.4144, 0.192, 0.3021], ["Si", 0.7286, 0.7491, 0.4993], ["O", 0.6375, 0.3035, 0.2585], ["Si", 0.7375, 0.4461, 0.7756], ["O", 0.2618, 0.6585, 0.2164], ["O", 0.1842, 0.5058, 0.6497], ["O", 0.1142, 0.8216, 0.3744], ["O", 0.5526, 0.081, 0.8403], ["O", 0.1712, 0.144, 0.7941], ["Si", 0.2402, 0.9707, 0.6311], ["H", 0.2243, 0.9243, 0.2164], ["H", 0.5189, 0.9086, 0.2214], ["H", 0.2705, 0.9018, 0.2657], ["H", 0.2323, 0.7187, 0.2156], ["H", 0.2713, 0.1599, 0.8907], ["H", 0.9726, 0.5939, 0.8403], ["H", 0.9252, 0.1551, 0.8632], ["H", 0.0632, 0.263, 0.8593]]}, "definitions": "The barrier for holes is the channel's valence edge less the insulator's, and that for electrons is the insulator's conduction edge less the channel's. By our own rule, the glass's valence edge passes over one filled level for every 20 anions, which in oxides usually puts it 0.2 to 0.7 eV under the highest, and with nitrogen can put it further. Its conduction edge passes over up to as many empty levels that are spread over fewer than ten atoms.", "run_times": ["r²SCAN and HSE06 on the channel in our DFT code, 2 runs (3 to 12 atoms): 17 to 235 s each on 16 vCPUs (AMD EPYC, Intel Xeon).", "melt, quench and vibrations of the glass with PET-MAD, 6 runs (120 atoms): 1,881 to 2,859 s each on 4 vCPUs (AMD EPYC).", "r²SCAN relaxation of the glass in our DFT code, 6 runs (120 atoms): 203 to 392 s each on 16 vCPUs (AMD EPYC).", "levels of the glass in our DFT code, once with HSE06 and twice with dielectric-dependent PBE0, 6 runs (120 atoms): 291 to 526 s each on 16 vCPUs (AMD EPYC, Intel Xeon).", "melt and quench of the film with PET-MAD, 16 runs (162 atoms): 2,437 to 8,293 s each on 4 vCPUs (AMD EPYC).", "relaxation of the sheet on the film with PET-MAD and D3, 16 runs (198 atoms): 532 to 1,060 s each on 4 vCPUs (AMD EPYC).", "r²SCAN+rVV10 relaxation of the stack in our DFT code, 16 runs (198 atoms): 106 to 205 s each on 16 vCPUs (AMD EPYC, Intel Xeon)."]}